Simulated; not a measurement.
{"formula": "NaCuOsO5", "space_group": "C2/c", "property": "orbital make-up of the electronic states", "method": {"name": "r²SCAN+U (U = 3 eV on Cu), with Löwdin's projections of the states", "program": "our DFT code", "known_error": "In our tests on eleven compounds of Cr to Ni, VASP's U, which acts on other orbitals than our DFT code's, gave the d states 1 to 9 points more of the valence edge, in one made the lowest empty state another band's, and moved the d states' centre up by up to 0.4 eV and the anion's p down by up to 0.6 in the five where those were compared, while another choice of orbitals often changes a share by 10 to 60% of itself."}, "notes": ["Our DFT code projects the states on free atoms' orbitals, made orthogonal by Löwdin's method, and our own script averages over energy, so counts and shares are approximate.", "A shell's centre is the mean energy of the middle 80% of its filled states, over all its element's atoms, and its marks are the means around their 10% and 90% points. Its count includes its share of the bonds, so a formally empty shell has one too.", "What a shell has below the lowest energy that is counted, as in the 2s bands of N, O and F, is left out, so its count can be short.", "Energies are from the valence-band top, and states are counted down to −12 eV. A shell may have gaps between its marks, so its centre is a mean and needn't be a level. Weight in a distant band can pull a mark far out, and the centre too.", "The U lowers the filled states of the shell that it acts on and raises the empty ones, so these figures depend on its size.", "The shares of the highest filled and the lowest empty state are means over any states that are degenerate with them. Those within 0.3 eV can differ, since a flatter band nearby can outweigh that state.", "The rest of the states lies in shells that aren't named, such as most elements' outer s, or in no orbital, as between the atoms. Most metals' empty p shells aren't projected on, so their neighbours' counts and shares take in part of that weight.", "These states are calculated without spin–orbit coupling, which would split Os 5d, and could mix or swap the make-up of the band edges.", "The remaining notes are on the crystal's structure and ground state.", "The ground state's two gaps alone don't show whether spin–orbit coupling has inverted the bands.", "r²SCAN+U puts Cu's and Ag's filled d levels too high, so such a compound's gap is typically 0.8 to 1.5 eV too narrow, and can close.", "With spin–orbit coupling a gap in r²SCAN+U is usually too narrow, unless the bands are inverted, so it needn't be nearer the real one than the gap without."], "values": {"filled_shells": {"Cu 3d": {"electrons_per_atom": 9.4, "centre_eV": -2.19, "lower_mark_eV": -4.6, "upper_mark_eV": -0.5}, "Os 5d": {"electrons_per_atom": 4.8, "centre_eV": -6.16, "lower_mark_eV": -7.7, "upper_mark_eV": -2.1}, "O 2p": {"electrons_per_atom": 4.8, "centre_eV": -3.68, "lower_mark_eV": -7.0, "upper_mark_eV": -1.0}}, "shares_within_0.3_eV_of_the_valence_band_top_percent": {"O 2p": 48, "Cu 3d": 46, "Os 5d": 3, "the rest": 3}, "shares_within_0.3_eV_of_the_conduction_band_bottom_percent": {"O 2p": 50, "Os 5d": 39, "Cu 3d": 7, "the rest": 4}, "shares_of_the_highest_filled_state_percent": {"Cu 3d": 49, "O 2p": 48, "the rest": 3}, "shares_of_the_lowest_empty_state_percent": {"O 2p": 50, "Os 5d": 43, "Cu 3d": 2, "the rest": 5}}, "structure": {"cell": {"a": 6.569, "b": 9.279, "c": 7.233, "beta": 113.28}, "sites": [["Na", "4e", 0, 0.3357, 0.25], ["Cu", "4e", 0, 0.6923, 0.25], ["Os", "4a", 0, 0, 0], ["O", "4e", 0, 0.0718, 0.25], ["O", "8f", 0.1096, 0.1757, 0.6114], ["O", "8f", 0.2172, 0.4369, 0.9303]], "relaxed_in": "r²SCAN+U (U = 3 eV on Cu)", "starting_structure": "a calculated one from the Alexandria database"}, "ground_state": {"method": "r²SCAN+U", "program": "our DFT code", "energy_above_hull_meV_per_atom": 104, "magnetic_order": "none"}, "run_times": {"this_property": ["Our DFT code, r²SCAN+U single point with density of states (16 atoms, 180 k-points, 1,089-point k-mesh for the density of states): 73 s on 16 vCPUs (Intel Xeon)."]}}